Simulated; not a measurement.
{"formula": "Hf3Rh4As4", "space_group": "Pm", "property": "plasma frequency and Fermi velocity", "method": {"name": "r²SCAN", "program": "The DFT code and BoltzTraP2 26.3.1", "known_error": "In our tests on 28 metals, its plasma frequencies missed the measured ones by 13% in the median and were mostly too high, most of all in the magnets Fe and FeSn, at 1.7 and 2.6 times the measured."}, "notes": ["BoltzTraP2 interpolated the bands from 301 irreducible k-points. The sums over the Fermi surface are at 300 K, without spin–orbit coupling. The plasma frequency is Drude's, unscreened. All electrons are taken to have one mean free path λ, which isn't calculated. Correlations that make electrons heavier are left out."], "structure": {"cell": {"a": 6.411, "b": 3.952, "c": 7.479, "beta": 90.64}, "sites": [["Hf", "1a", 0, 0, 0], ["Hf", "1a", 0.4892, 0, 0.85], ["Hf", "1b", 0.5524, 0.5, 0.4809], ["Rh", "1a", 0.3973, 0, 0.2268], ["Rh", "1a", 0.8721, 0, 0.6193], ["Rh", "1b", 0.1979, 0.5, 0.7366], ["Rh", "1b", 0.6811, 0.5, 0.1076], ["As", "1a", 0.2461, 0, 0.5306], ["As", "1a", 0.785, 0, 0.3008], ["As", "1b", 0.2778, 0.5, 0.069], ["As", "1b", 0.7949, 0.5, 0.7932]], "relaxed_in": "r²SCAN", "starting_structure": "a calculated one from the Open Quantum Materials Database"}, "values": {"plasma_frequency_eV": 2.06, "rms_fermi_velocity_1e5_m_per_s": 2.0, "resistivity_times_mean_free_path_1e-16_ohm_m2": 26.1, "lowest_plasma_frequency_eV": 1.61, "highest_plasma_frequency_eV": 2.62, "resistivity_times_mean_free_path_along_best_axis_1e-16_ohm_m2": 18.2, "resistivity_times_mean_free_path_along_worst_axis_1e-16_ohm_m2": 35.3}, "ground_state": {"method": "r²SCAN", "program": "dft", "energy_above_hull_meV_per_atom": 88, "magnetic_order": "none"}, "notes_on_the_results": {"notes": ["The plasma frequency is 2.62 eV along b, 1.81 at 15° from a and 1.61 at 15° from the normal to the ab plane, with a root mean square of 2.06. On their own k-mesh, these sums have 0.70 states per eV and atom at the Fermi level.", "The resistivity times λ is 18.2 × 10⁻¹⁶ Ω m² along b, 31.5 along [10−1] and 35.3 at 7° from [101], with a harmonic mean of 26.1."]}, "run_times": {"this_property": ["r²SCAN single point with band energies, 3 runs (11 atoms, 240 k-points): from 19 s (bands at 116 k-points) to 51 s (bands at 320 k-points) on 16 vCPUs (Intel Xeon), summing to 1.8 min.", "BoltzTraP2, band interpolation and Boltzmann transport, 2 runs (11 atoms, 5 bands): 2 s (301 irreducible k-points) and 3 s (116 irreducible k-points) on 4 vCPUs (AMD EPYC).", "Together these used 29 vCPU-minutes."]}}